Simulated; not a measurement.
{"formula": "WRu3", "space_group": "I4/mmm", "property": "relaxed structure and formation energy", "method": {"name": "r²SCAN", "program": "dft", "known_error": "On alloys and other crystals with few anions or none in our tests, it missed measured formation enthalpies by 0.05 eV per atom and volumes by 1.5% on average. Its competing phases and elements may have used any of our builds. Put on one zero, their energies agreed within 0.13 meV per atom in nine of ten, but about one magnetic run in fifty ended in another state."}, "notes": ["A learned potential took the relaxation's first steps, and DFT finished it. No distortion of lower symmetry was looked for, except any that an order of spins or orbitals brings, so the crystal may be unstable against one.", "The values with spin–orbit coupling rest on a further run, with no atom moved. All the others leave it out.", "The hull is built from a list of measured and predicted phases of these elements, in the same method. Most of those were relaxed by a learned potential and then loosely by DFT, which in a few left the potential's cell as it was.", "In our tests the cohesive energies of 22 transition metals missed by 0.4 eV per atom on average, and a compound carries its elements' errors in proportion.", "The states at the Fermi level are averaged over about 0.1 eV.", "A label such as Ru1 counts that element's sites, in the structure's order.", "The formation energy is relative to bcc W and hcp Ru."], "caution": "Some of these results are doubtful; see the notes after them.", "values": {"formation_energy_eV_per_atom": 0.008, "energy_above_hull_meV_per_atom": 59, "cohesive_energy_eV_per_atom": 6.71, "band_gap_eV": 0.0, "states_at_fermi_level_per_eV_per_atom": 0.77, "unenhanced_sommerfeld_coefficient_mJ_per_K2_per_mol_of_atoms": 1.82, "density_g_per_cm3": 14.35, "volume_Å3_per_atom": 14.09, "magnetic_order": "none", "formation_energy_with_spin_orbit_eV_per_atom": 0.014, "band_gap_with_spin_orbit_eV": 0.0, "states_at_fermi_level_with_spin_orbit_per_eV_per_atom": 0.78, "dimensions_of_bonding": 3, "is_polar": false, "nearest_neighbours_Å": {"Ru–Ru": 2.7, "W–Ru": 2.7}, "neighbours": {"W": "12 Ru (4 at 2.70, 4 at 2.71 and 4 at 2.73 Å) [cuboctahedron]", "Ru1": "4 W at 2.70 Å and 8 Ru (4 at 2.71 and 4 at 2.72 Å) [cuboctahedron]", "Ru2": "8 Ru (4 at 2.70 and 4 at 2.71 Å) and 4 W at 2.73 Å [cuboctahedron]", "Ru3": "8 Ru (4 at 2.70 and 4 at 2.72 Å) and 4 W at 2.71 Å [cuboctahedron]"}, "shortest_distances_of_other_pairs_Å": {"W–W": 3.81}, "lowest_mixture_of_other_formulas": [{"formula": "W3Ru13", "space_group": "P-6m2", "share_of_atoms": 0.923, "formation_energy_eV_per_atom": -0.052, "structure_is_from": "our own calculations"}, {"formula": "W", "share_of_atoms": 0.077}], "energy_above_that_mixture_meV_per_atom": 57}, "structure": {"cell": {"a": 3.829, "c": 15.378}, "sites": [["W", "4e", 0, 0, 0.1238], ["Ru", "4c", 0, 0.5, 0], ["Ru", "4d", 0, 0.5, 0.25], ["Ru", "4e", 0, 0, 0.374]], "relaxed_in": "r²SCAN", "before_relaxation": {"source": "a calculated one from the Alexandria database", "space_group": "I4/mmm", "cell": {"a": 3.865, "c": 15.477}, "sites": [["W", "4e", 0, 0, 0.1236], ["Ru", "4c", 0, 0.5, 0], ["Ru", "4d", 0, 0.5, 0.25], ["Ru", "4e", 0, 0, 0.3741]]}}, "notes_on_the_results": {"notes": ["The crystal lies 59 meV per atom above another structure of this formula, one from the Materials Project in space group P6_3/mmc. That structure has a formation energy of −0.051 eV per atom and 14.0 Å³ per atom, and is listed with 8 atoms in its primitive cell. On its own mesh of k-points, that structure's gap is zero in r²SCAN.", "No lower state came from starting with parallel or opposed spins."]}, "run_times": {"relaxation_and_ground_state": ["The learned potential PET-MAD, first guess at the structure, which DFT may not use (8 atoms): 16 s on 4 vCPUs (AMD EPYC).", "r²SCAN single point, 19 runs (8 atoms): from 7 s (400 k-points, light settings) to 25 s (400 k-points, spin-polarised, light settings) on 4 vCPUs (AMD EPYC), summing to 4.1 min.", "r²SCAN relaxation (8 atoms, 400 k-points, 5 steps): 13 s on 4 vCPUs (AMD EPYC).", "r²SCAN single point with band energies (8 atoms, 400 k-points, bands at 172 k-points): 18 s on 4 vCPUs (AMD EPYC).", "r²SCAN single point with density of states (8 atoms, 243 k-points, 1,944-point k-mesh for the density of states): 13 s on 4 vCPUs (AMD EPYC).", "r²SCAN+SOC single point with density of states (8 atoms, 243 k-points, 1,944-point k-mesh for the density of states): 20 s on 16 vCPUs (AMD EPYC).", "Together these used 26 vCPU-minutes."]}}